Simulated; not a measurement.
{"material": "amorphous SiO₂/largely crystalline HfO₂ with an oxide layer of 50% Gd and 50% La, at 10.9×10¹⁴ cations/cm²", "family": "thinner and thicker dipole layers between amorphous silica and largely crystalline hafnia", "design": {"dopant": "Gd", "codopant": "La", "share": 50, "cations": 12}, "added_cations_1e14_per_cm2": {"Gd": 5.44, "La": 5.44}, "method": "Learned potentials made this structure. NEP89 quenched the two films, and PET-MAD relaxed them, and then, with every mass set to 25 u, melted the middle of the stack at 5000 K, held it at 3200 K for 4.5 ps, cooled it to 1400 K in 9 ps and then to 100 K, and relaxed it. r²SCAN in VASP at 420 eV (PAW, Γ point, dipole correction) then relaxed it for up to 12 steps, towards 0.12 eV/Å. Atoms tagged 0 stayed where the potentials put them, and those tagged 2 moved as one body. A threshold shift is the vacuum step of a blank, which is the same stack with a layer of HfO₂, less this stack's. The learned potential is poor for open 4f shells, so it melted Y in place of Gd, and only the DFT relaxation tells the two apart. There Gd is trivalent, with its 4f electrons held in the core, so their levels are left out of the gap. Our DFT code has no PAW file of Eu, Gd or Yb with 4f in the core, so VASP calculated these cells. The undoped ones are our DFT code's. The blank's layer has as many cations as this one. What HSE06 adds to the blank is taken from a blank with eight. No cell was tested for whether bonds still join the silica to the hafnia.", "check_against_measurements": "At this dose the method failed its check. With La, Al and Y, mean shifts from the blank were 0.37 V off, where predicting no shift gives 0.29, though the three came out in the measured order. From the stack with no layer, which wasn't the check's zero, they were 0.20 V off. The measured values were interpolated or scaled from other doses, and the other elements and quantities are unchecked at this one. Measured with Gd alone, in other stacks: about −0.35 V from a cap of unknown dose, though +0.11 V without the gate's silicon overlayer (Caraveo-Frescas et al., Applied Physics Letters, 2012). Measured with La alone, in other stacks: −55 mV for each 10¹⁴/cm² (Suarez-Segovia et al., IEEE Electron Device Letters), and −0.35 V from a cap of unknown dose (Sato et al., VLSI Symposium 2008).", "limits": "There is no silicon channel, gate metal or fixed charge, and the layer was put at the interface by hand. The potentials have no explicit long-range electrostatics. PET-MAD's energies favour large dipoles more than r²SCAN's do, so it probably exaggerates differences between layers. The slab's free faces can set its gap. The melt's height is fixed by an assumed volume for each oxide, which the added thickness mostly repeats.", "note": "This is one small glass. Its step scatters from glass to glass by 0.6 to 1.2 V, depending on the layer, so only the mean of many is a prediction. A state's shares are of its weight inside VASP's PAW spheres, and another division would give other shares.", "zero_of_the_shifts": "The blank only adds HfO₂ to HfO₂, which should shift nothing, yet its vacuum step lies 0.41 ± 0.05 V from that of the stack with no layer, for an unknown cause. So the zero of these shifts is unsure by about that much, and those from the blank were mostly more negative than the measured ones.", "threshold_shift_of_all_cells_V": {"mean": -0.717, "standard_error": 0.077, "cells": 127, "mean_from_the_stack_with_no_layer": -0.307}, "r2SCAN": {"vacuum_step_hafnia_less_silica_eV": -0.083, "slab_gap_eV": 3.406, "highest_filled_state_shares": {"O": 0.95, "Si": 0.0, "Hf": 0.05, "Gd": 0.0, "La": 0.0}, "lowest_empty_state_shares": {"O": 0.49, "Si": 0.36, "Hf": 0.0, "Gd": 0.12, "La": 0.01}, "threshold_shift_V": -1.787, "largest_force_left_eV_per_angstrom": 0.164, "dopants": {"Gd": {"effective_coordination_number": 5.29, "oxygen_bond_angstrom": 2.29, "share_of_its_oxygens_on_Si": 0.54, "share_of_its_oxygens_on_Hf": 0.39}, "La": {"effective_coordination_number": 5.69, "oxygen_bond_angstrom": 2.44, "share_of_its_oxygens_on_Si": 0.39, "share_of_its_oxygens_on_Hf": 0.57}}, "Si_O_Si_bridges": 39, "oxygens_on_one_Si": 18, "O_O_bonds": 0}, "structure_from_the_learned_potentials": {"cell_angstrom": [10.5, 10.5, 31.0], "elements": "O Si Si O Si Si O O O O O O O O Si Si O Si O O Si O Si O O O O O O O O O Si Si Si Si O Si O O O O O O O O O Si Si Si O O Si O Si Si Si O O Si O Si O O O O O O O O Si O O O O Hf O Hf Hf O O Hf O O Hf O O O O O O O O O Hf O O O O Hf Hf O Hf Hf Hf O O Hf O Hf O O Hf Hf Hf O Hf O Hf Hf O Hf O O O O O O O O O O O O Hf O O Hf O O Hf Hf O O Gd La O O La O O O Gd O Gd O La La O Gd O O Gd La O O O O O O O La O Gd", "tags": "001111010100100111101010100001111000001110011111100001000101111000001001212112212111211222221112121212211222212222211212111111122121111222211212111111111111111111111111111111", "positions_angstrom": [[3.792, 8.636, 7.788], [7.759, 6.128, 6.054], [9.038, 1.058, 9.389], [2.512, 8.784, 12.301], [10.412, 8.837, 9.017], [2.025, 9.84, 11.243], [2.529, 9.743, 5.858], [3.883, 4.986, 9.936], [0.84, 8.974, 7.662], [9.714, 7.352, 9.19], [9.82, 1.981, 8.19], [0.315, 0.647, 6.17], [1.529, 0.678, 12.127], [5.934, 2.507, 5.764], [5.158, 8.145, 8.529], [5.936, 7.261, 11.457], [0.217, 2.699, 12.814], [3.148, 1.239, 9.211], [6.22, 3.634, 13.88], [5.305, 6.587, 8.147], [8.78, 8.982, 16.513], [7.894, 6.068, 7.666], [7.264, 4.407, 10.675], [7.062, 10.428, 5.718], [6.344, 3.33, 9.843], [6.581, 5.103, 5.606], [7.075, 1.338, 7.916], [5.059, 8.904, 5.481], [7.426, 7.683, 5.646], [5.348, 8.136, 10.151], [0.775, 9.155, 10.388], [7.19, 8.004, 12.191], [10.428, 1.238, 12.157], [0.003, 4.905, 6.193], [1.467, 10.311, 6.943], [2.9, 5.617, 5.988], [6.392, 8.9, 7.786], [5.436, 4.038, 6.072], [9.993, 1.484, 10.624], [1.206, 4.715, 10.424], [6.198, 6.682, 15.851], [0.161, 3.307, 6.04], [8.515, 2.015, 5.867], [4.806, 7.126, 12.598], [9.677, 10.361, 16.51], [7.497, 1.156, 10.113], [2.823, 2.58, 10.056], [3.106, 8.419, 16.714], [6.228, 1.808, 9.191], [7.073, 1.446, 6.298], [10.377, 5.223, 7.792], [4.625, 1.343, 8.496], [3.629, 8.592, 6.152], [8.68, 4.954, 9.927], [6.535, 8.962, 6.147], [9.963, 1.967, 6.57], [4.356, 5.309, 8.411], [1.763, 7.726, 17.302], [9.2, 5.596, 5.472], [2.668, 4.12, 10.671], [3.136, 10.468, 10.24], [7.791, 3.762, 13.663], [9.258, 9.984, 8.985], [1.372, 5.433, 5.52], [4.016, 4.548, 5.4], [2.956, 5.472, 7.613], [5.168, 4.098, 7.687], [2.117, 0.875, 8.017], [9.564, 7.647, 17.078], [3.246, 7.139, 5.58], [9.157, 5.873, 8.645], [3.764, 2.535, 15.356], [4.275, 7.414, 25.6], [8.37, 8.453, 14.98], [0.778, 10.228, 25.555], [7.832, 3.763, 18.43], [4.308, 8.974, 21.936], [0.777, 3.609, 24.065], [4.278, 8.86, 24.078], [7.924, 1.975, 17.42], [6.03, 5.024, 23.583], [2.549, 5.048, 21.285], [7.732, 3.938, 21.978], [2.504, 4.556, 17.142], [4.277, 3.608, 24.067], [1.409, 0.704, 20.299], [3.001, 6.066, 19.488], [6.029, 10.273, 23.593], [0.776, 4.974, 25.54], [7.775, 10.228, 25.554], [7.779, 4.975, 25.54], [2.528, 5.022, 23.584], [2.495, 3.41, 20.015], [8.062, 5.792, 18.307], [4.54, 2.513, 20.146], [7.775, 2.17, 25.596], [0.702, 5.949, 20.78], [7.775, 7.415, 25.598], [6.105, 1.154, 19.982], [6.026, 6.27, 25.17], [5.891, 10.294, 21.416], [4.275, 2.168, 25.598], [0.777, 8.862, 24.08], [9.64, 2.154, 16.301], [9.439, 5.056, 21.48], [2.528, 2.494, 23.782], [9.527, 7.747, 23.788], [7.777, 8.861, 24.079], [9.526, 10.274, 23.598], [6.119, 5.201, 21.358], [6.026, 7.747, 23.787], [2.526, 10.275, 23.595], [9.526, 6.269, 25.17], [9.525, 1.027, 25.179], [2.527, 6.27, 25.17], [4.062, 0.998, 21.427], [9.563, 10.073, 21.398], [0.777, 2.17, 25.594], [0.518, 2.503, 20.16], [6.026, 1.023, 25.177], [9.586, 9.023, 19.714], [2.544, 10.1, 21.47], [4.414, 3.796, 21.81], [4.105, 2.052, 18.18], [0.715, 3.663, 21.928], [4.241, 6.294, 21.699], [0.696, 2.023, 18.042], [9.526, 2.495, 23.784], [4.281, 10.226, 25.552], [9.561, 3.953, 19.714], [4.278, 4.974, 25.54], [5.842, 9.002, 19.874], [0.786, 9.183, 22.029], [9.465, 1.403, 20.796], [4.216, 7.627, 20.172], [9.528, 5.022, 23.582], [6.025, 2.495, 23.783], [7.776, 3.609, 24.065], [2.528, 7.748, 23.788], [5.787, 6.438, 19.62], [2.512, 2.628, 16.984], [2.527, 1.025, 25.177], [7.718, 9.401, 21.881], [0.777, 7.414, 25.599], [2.363, 2.407, 13.69], [0.855, 5.871, 18.311], [6.524, 4.145, 16.874], [8.021, 3.714, 11.963], [5.445, 10.366, 17.868], [8.399, 2.556, 14.641], [0.543, 6.578, 12.917], [6.099, 3.871, 19.706], [8.219, 5.948, 16.092], [4.382, 8.015, 17.691], [7.752, 7.714, 19.344], [9.48, 4.071, 16.889], [5.896, 8.478, 14.6], [9.39, 8.344, 12.881], [1.092, 2.283, 15.455], [10.306, 4.726, 12.018], [2.831, 4.113, 12.325], [3.41, 7.856, 15.191], [6.086, 2.349, 15.603], [4.846, 5.612, 17.504], [7.443, 9.07, 17.449], [2.698, 8.952, 19.843], [2.935, 10.032, 16.911], [8.64, 5.125, 13.954], [5.821, 0.134, 15.599], [7.952, 6.369, 21.191], [9.593, 0.086, 12.866], [0.884, 9.845, 18.3], [6.431, 5.751, 10.954], [2.73, 6.94, 13.254]]}, "structure_after_r2SCAN": {"cell_angstrom": [10.5, 10.5, 31.0], "elements": "O Si Si O Si Si O O O O O O O O Si Si O Si O O Si O Si O O O O O O O O O Si Si Si Si O Si O O O O O O O O O Si Si Si O O Si O Si Si Si O O Si O Si O O O O O O O O Si O O O O Hf O Hf Hf O O Hf O O Hf O O O O O O O O O Hf O O O O Hf Hf O Hf Hf Hf O O Hf O Hf O O Hf Hf Hf O Hf O Hf Hf O Hf O O O O O O O O O O O O Hf O O Hf O O Hf Hf O O Gd La O O La O O O Gd O Gd O La La O Gd O O Gd La O O O O O O O La O Gd", "tags": "001111010100100111101010100001111000001110011111100001000101111000001001212112212111211222221112121212211222212222211212111111122121111222211212111111111111111111111111111111", "positions_angstrom": [[3.792, 8.636, 7.788], [7.759, 6.128, 6.054], [8.985, 1.016, 9.345], [2.508, 8.633, 12.167], [10.375, 8.83, 8.983], [2.017, 9.749, 11.188], [2.529, 9.743, 5.858], [3.864, 4.973, 9.92], [0.84, 8.974, 7.662], [9.691, 7.347, 9.182], [9.82, 1.981, 8.19], [0.315, 0.647, 6.17], [1.5, 0.568, 12.058], [5.934, 2.507, 5.764], [5.158, 8.145, 8.529], [5.913, 7.18, 11.36], [0.204, 2.625, 12.693], [3.15, 1.205, 9.218], [6.106, 3.388, 13.585], [5.305, 6.587, 8.147], [8.551, 8.804, 16.27], [7.894, 6.068, 7.666], [7.229, 4.343, 10.567], [7.062, 10.428, 5.718], [6.294, 3.281, 9.762], [6.581, 5.103, 5.606], [7.075, 1.338, 7.916], [5.059, 8.904, 5.481], [7.426, 7.683, 5.646], [5.317, 8.138, 10.13], [0.724, 9.154, 10.339], [7.15, 7.931, 12.069], [10.405, 1.146, 12.1], [0.003, 4.905, 6.193], [1.467, 10.311, 6.943], [2.9, 5.617, 5.988], [6.392, 8.9, 7.786], [5.436, 4.038, 6.072], [9.959, 1.385, 10.569], [1.16, 4.645, 10.251], [6.0, 6.451, 15.642], [0.161, 3.307, 6.04], [8.515, 2.015, 5.867], [4.766, 6.965, 12.454], [9.456, 10.169, 16.216], [7.446, 1.077, 10.101], [2.848, 2.535, 10.093], [2.877, 8.092, 16.435], [6.194, 1.75, 9.186], [7.073, 1.446, 6.298], [10.377, 5.223, 7.792], [4.625, 1.343, 8.496], [3.629, 8.592, 6.152], [8.666, 4.909, 9.869], [6.535, 8.962, 6.147], [9.963, 1.967, 6.57], [4.356, 5.309, 8.411], [1.5, 7.431, 16.949], [9.2, 5.596, 5.472], [2.615, 4.109, 10.594], [3.138, 10.41, 10.206], [7.688, 3.537, 13.443], [9.205, 9.955, 8.884], [1.372, 5.433, 5.52], [4.016, 4.548, 5.4], [2.956, 5.472, 7.613], [5.168, 4.098, 7.687], [2.117, 0.875, 8.017], [9.347, 7.52, 16.913], [3.246, 7.139, 5.58], [9.157, 5.873, 8.645], [3.672, 2.476, 15.223], [4.025, 7.118, 25.204], [8.197, 8.218, 14.754], [0.528, 9.932, 25.16], [7.651, 3.518, 18.153], [4.051, 8.673, 21.566], [0.527, 3.313, 23.67], [4.028, 8.564, 23.682], [7.768, 1.767, 17.127], [5.779, 4.728, 23.188], [2.315, 4.751, 20.915], [7.491, 3.643, 21.585], [2.247, 4.314, 16.869], [4.026, 3.312, 23.672], [1.058, 0.375, 20.014], [2.743, 5.78, 19.168], [5.779, 9.977, 23.198], [0.526, 4.678, 25.144], [7.525, 9.932, 25.159], [7.529, 4.679, 25.145], [2.277, 4.726, 23.189], [2.257, 3.101, 19.646], [8.001, 5.542, 18.089], [4.333, 2.227, 19.829], [7.524, 1.874, 25.2], [0.447, 5.663, 20.45], [7.524, 7.119, 25.203], [5.889, 0.884, 19.676], [5.776, 5.974, 24.774], [5.644, 9.996, 21.062], [4.025, 1.872, 25.203], [0.527, 8.566, 23.685], [9.518, 1.92, 16.054], [9.192, 4.775, 21.131], [2.278, 2.198, 23.387], [9.277, 7.451, 23.393], [7.527, 8.565, 23.683], [9.276, 9.978, 23.203], [5.884, 4.925, 21.005], [5.776, 7.451, 23.392], [2.276, 9.979, 23.2], [9.276, 5.973, 24.775], [9.275, 0.731, 24.784], [2.276, 5.974, 24.774], [3.793, 0.679, 21.012], [9.353, 9.858, 21.045], [0.527, 1.874, 25.199], [0.266, 2.212, 19.841], [5.776, 0.727, 24.781], [9.36, 8.844, 19.36], [2.288, 9.786, 21.104], [4.168, 3.501, 21.444], [3.907, 1.752, 17.887], [0.478, 3.372, 21.559], [4.0, 5.994, 21.345], [0.477, 1.741, 17.738], [9.276, 2.199, 23.389], [4.031, 9.93, 25.156], [9.373, 3.674, 19.373], [4.028, 4.678, 25.145], [5.569, 8.726, 19.528], [0.539, 8.863, 21.654], [9.185, 1.201, 20.506], [3.967, 7.327, 19.82], [9.277, 4.726, 23.187], [5.775, 2.199, 23.388], [7.525, 3.313, 23.67], [2.277, 7.452, 23.392], [5.557, 6.156, 19.287], [2.303, 2.404, 16.785], [2.276, 0.729, 24.782], [7.492, 9.123, 21.463], [0.527, 7.118, 25.204], [2.365, 2.307, 13.523], [0.542, 5.584, 18.01], [6.43, 3.979, 16.586], [7.98, 3.534, 11.767], [5.121, 10.085, 17.589], [8.296, 2.324, 14.381], [0.397, 6.506, 12.729], [5.876, 3.599, 19.344], [8.042, 5.755, 15.852], [4.13, 7.693, 17.44], [7.536, 7.5, 19.071], [9.347, 3.829, 16.605], [5.73, 8.275, 14.429], [9.337, 8.276, 12.748], [1.002, 2.008, 15.216], [10.212, 4.62, 11.882], [2.714, 4.21, 12.25], [3.275, 7.505, 14.953], [5.985, 2.111, 15.376], [4.606, 5.309, 17.196], [7.165, 8.883, 17.116], [2.478, 8.691, 19.458], [2.74, 9.71, 16.567], [8.504, 4.912, 13.752], [5.554, -0.082, 15.305], [7.692, 6.077, 20.888], [9.572, 0.017, 12.827], [0.652, 9.537, 17.965], [6.422, 5.703, 10.804], [2.641, 6.666, 13.024]]}, "run_times": ["melt and quench of 2 cells with the learned potential PET-MAD, 64 runs (174 atoms): 2,532 to 4,941 s each on 4 vCPUs (AMD EPYC, Intel Xeon).", "r²SCAN relaxation in VASP, 127 runs (174 atoms): 2,236 to 8,205 s each on 16 vCPUs (AMD EPYC, Intel Xeon).", "HSE06 single point in VASP, 4 runs (174 atoms): 1,864 to 2,504 s each on 16 vCPUs (AMD EPYC, Intel Xeon)."]}